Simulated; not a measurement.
{"material": "amorphous Al₀.₅Ba₀.₅O₀.₇₆N₀.₃₃ on GaN", "family": "amorphous insulators on GaN and silicon carbide", "design": {"channel": "GaN", "host": "Ba", "guest": "Al", "share": 0.5, "nitrogen": 0.3}, "what": "band alignment of amorphous Al₀.₅Ba₀.₅O₀.₇₆N₀.₃₃ on GaN(0001)", "method": "The line-up is the mean of 10 stacks in r²SCAN, and the insulator's edges are the median of 6 vibrating cells in dielectric-dependent PBE0. All were quenched with the learned potential PET-MAD. The channel's edges are HSE06's, with spin–orbit coupling. The code is our DFT code, but for the channel's lattice and spin–orbit shift and the permittivity, which are VASP's. The interfaces are abrupt, with no interlayer. A stack has a gap if r²SCAN gives it over 0.3 eV at its one k-point. The others are averaged in, and the barriers are unsound if they are the majority. The optical permittivity is from r²SCAN in VASP.", "check_against_measurements": {"summary": "Barriers for holes were compared with 18 photoemission values from three groups, mostly of simple oxides on GaN. A change of insulator within one group's values was 0.63 eV off, against 1.03 eV for predicting no change, but among the metal oxides alone it was hardly better than predicting no change. Barriers for electrons failed the same check (1.6 eV off, no better than no change), and oxynitrides, the interface's own dipole and the other properties are unchecked.", "properties": {"barrier for holes": {"bar": "missed, with an error in a change of 0.63 eV, where 0.5 was allowed and predicting no change gives 1.03", "least_change_taken_as_resolved": "0.65 eV"}}, "failed": {"barrier for electrons": "an error in a change of 1.63 eV, against a bar of 0.50 and 1.60 for predicting no change"}}, "known_limit": "Against 12 measured cases on GaN and SiC, ten of this method's conduction edges were within about 0.8 eV, as often high as low. MgO's was about 3 eV too low, and that of an oxide of Al and Ti 1.5 eV too high. So a change in the barrier for electrons between insulators was no better than predicting none.", "caveats": ["By our own rule, a cell is partly crystallised if its cations' strongest Bragg peak is over half a perfect crystal's. Glassy ones have 0.15 to 0.4 of it, and some lie between.", "The hybrid's gaps of these glasses can miss those of real films by about 2 eV either way. Silica's is 9.9 eV against a measured 8.9 (Afanas'ev and Stesmans, 2000), and MgO's barriers on GaN are 2.3 eV for holes and 0.1 for electrons, against a measured 1.2 and 2.8 (Supardan and colleagues, 2019)."], "against_photoemission": "This very pair wasn't compared. In the check's Al₂O₃ on GaN, the insulator's conduction edge over the channel's valence edge is 0.13 eV above the median of 3 series of measurements (whose values span 0.8 eV), and the barrier for holes is within 0.1 eV of the median of 2 series of measurements (whose values span 0.8 eV). In the check's Al₀.₆₄Ti₀.₃₆O₁.₆₈ on GaN, the insulator's conduction edge over the channel's valence edge is 1.55 eV above one group's measured value, and the barrier for holes is 0.66 eV above one group's measured value. Nitrogen moves the valence edge, and this design may miss by another amount.", "percent_of_stacks_with_a_gap": 60.0, "channel_gap_ev": 3.154, "values": {"electron_barrier_ev": 1.021, "hole_barrier_ev": -0.79, "insulator_gap_ev": 3.385}, "standard_errors_of_sampling": {"electron_barrier_ev": 0.253, "hole_barrier_ev": 0.178, "insulator_gap_ev": 0.169}, "partly_crystallised_but_counted_with_the_rest": {"stacks": "0 of 10", "cells_of_the_glass": "0 of 6"}, "definitions": "The barrier for holes is the channel's valence edge less the insulator's, and that for electrons is the insulator's conduction edge less the channel's. By our own rule, the glass's valence edge passes over one filled level for every 20 anions, which in oxides usually puts it 0.2 to 0.7 eV under the highest, and with nitrogen can put it further. Its conduction edge passes over up to as many empty levels that are spread over fewer than ten atoms.", "run_times": ["r²SCAN and HSE06 on the channel's crystal in our DFT code (4 atoms): 11 s on 16 vCPUs (Intel Xeon).", "melt, quench and vibrations of the glass with PET-MAD, 6 runs (108 atoms): 1,152 to 2,392 s each on 4 vCPUs (AMD EPYC, Intel Xeon).", "r²SCAN relaxation of the glass in our DFT code, 6 runs (108 atoms): 239 to 1,113 s each on 16 vCPUs (AMD EPYC, Intel Xeon).", "levels of the glass in our DFT code, once with HSE06 and twice with dielectric-dependent PBE0, 6 runs (108 atoms): 240 to 511 s each on 16 vCPUs (AMD EPYC, Intel Xeon).", "melt and quench of the insulator on the channel with PET-MAD, 10 runs (293 atoms): 1,005 to 2,079 s each on 16 vCPUs (AMD EPYC, Intel Xeon).", "r²SCAN relaxation of the stack in our DFT code, 10 runs (383 atoms): 418 to 1,424 s each on 16 vCPUs (AMD EPYC, Intel Xeon)."]}